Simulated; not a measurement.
{"material": "amorphous SiO₂/largely crystalline HfO₂ with an oxide layer of 50% Sc and 50% Sr", "family": "dipole layers between amorphous silica and largely crystalline hafnia", "design": {"dopant": "Sr", "codopant": "Sc", "share": 50}, "added_cations_1e14_per_cm2": {"Sc": 3.63, "Sr": 3.63}, "method": "Learned potentials made this structure. NEP89 quenched the two films, and PET-MAD relaxed them, and then, with every mass set to 25 u, melted the middle of the stack at 5000 K, held it at 3200 K for 4.5 ps, cooled it to 1400 K in 9 ps and then to 100 K, and relaxed it. r²SCAN at 500 eV (PAW, Γ point, dipole correction) then relaxed it for up to 12 steps, towards 0.12 eV/Å. Atoms tagged 0 stayed where the potentials put them, and those tagged 2 moved as one body. The undoped stacks' and crystalline oxides' values were calculated beforehand in the DFT code, with the same PAW files. A threshold shift is the vacuum step of a blank, which is the same stack with a layer of HfO₂, less this stack's.", "check_against_measurements": "This method missed its check: for six elements, differences between mean shifts were 0.32 V off, where 0.25 was allowed and predicting no change gives 0.44. That supports a large change's direction, and not its size. The other quantities are unchecked. Measured with Sc alone, in other stacks: −0.05 V for a whole film of its oxide, with fixed charge taken out (Adachi et al., ECS Transactions 11(4), 157, 2007). Measured with Sr alone, in other stacks: the most negative of five caps of unknown dose (Kirsch et al., Applied Physics Letters, 2008), whose shifts were 0.25 to 0.6 V in size (Sivasubramani et al., VLSI Symposium 2007).", "limits": "There is no silicon channel, gate metal or fixed charge, and the layer was put at the interface by hand. The potentials have no explicit long-range electrostatics. PET-MAD's energies favour large dipoles more than r²SCAN's do, so it probably exaggerates differences between layers. The slab's free faces can set its gap. The melt's height is fixed by an assumed volume for each oxide, which the added thickness mostly repeats.", "note": "This is one small glass. Its step scatters from glass to glass by 0.6 to 1.2 V, depending on the layer, so only the mean of many is a prediction. A state's shares are as the DFT code divides it among the atoms, and another division would give other shares.", "zero_of_the_shifts": "The blank only adds HfO₂ to HfO₂, which should shift nothing, yet its vacuum step lies 0.26 ± 0.05 V from that of the stack with no layer, for an unknown cause. So the zero of these shifts is unsure by about that much, and those from the blank were mostly more negative than the measured ones.", "threshold_shift_of_all_cells_V": {"mean": -0.715, "standard_error": 0.079, "cells": 128, "mean_from_the_stack_with_no_layer": -0.45}, "r2SCAN": {"vacuum_step_hafnia_less_silica_eV": -0.624, "slab_gap_eV": 3.868, "highest_filled_state_shares": {"Si": 0.05, "O": 0.95, "Hf": 0.0, "Sr": 0.01, "Sc": 0.0}, "lowest_empty_state_shares": {"Si": 0.0, "O": 0.39, "Hf": 0.58, "Sr": 0.0, "Sc": 0.03}, "threshold_shift_V": -0.885, "largest_force_left_eV_per_angstrom": 0.872, "dopants": {"Sc": {"effective_coordination_number": 4.77, "oxygen_bond_angstrom": 2.084, "share_of_its_oxygens_on_Si": 0.47, "share_of_its_oxygens_on_Hf": 0.59}, "Sr": {"effective_coordination_number": 5.38, "oxygen_bond_angstrom": 2.549, "share_of_its_oxygens_on_Si": 0.73, "share_of_its_oxygens_on_Hf": 0.32}}, "Si_O_Si_bridges": 41, "oxygens_on_one_Si": 15, "O_O_bonds": 0}, "structure_from_the_learned_potentials": {"cell_angstrom": [10.5, 10.5, 29.0], "elements": "Si O O O O O O Si O Si O O Si O Si Si O O O O O O O Si O Si Si Si O Si O O Si O Si O O O Si Si O O O O O O Si Si O O O O O O Si Si O O O O O Si Si O O O O Si O Si O Si O Hf Hf O Hf Hf Hf O O Hf Hf O O Hf Hf O Hf O O O O O O O Hf O Hf Hf O O O Hf O O O O O O Hf O O Hf O O O Hf O O O Hf O O O Hf O Hf O O O O O O O Hf Hf O Hf Hf O O O O O O Sr Sc Sc Sc O O Sc O O Sr O O Sr Sr O O", "tags": "000101010101000101100110101010011100000101101001111000110010110010111110122221212221221211212122211112212211221111111222222112211121212112212111111111111111111111", "positions_angstrom": [[4.192, 7.309, 6.302], [10.113, 2.678, 6.978], [5.676, 0.878, 5.18], [3.514, 3.71, 13.316], [7.445, 2.252, 6.686], [3.32, 6.272, 12.841], [2.158, 2.069, 6.457], [4.709, 9.333, 11.508], [2.629, 6.923, 6.075], [2.744, 3.465, 14.802], [1.363, 6.406, 8.403], [2.626, 4.819, 10.835], [7.486, 5.762, 8.637], [6.693, 7.176, 8.524], [5.198, 10.013, 6.0], [8.855, 0.242, 9.677], [8.448, 8.192, 6.436], [7.4, 5.217, 10.112], [6.942, 6.704, 12.41], [10.499, 6.681, 6.035], [5.989, 3.708, 5.313], [4.365, 2.676, 10.372], [1.627, 7.173, 10.897], [3.377, 1.341, 7.253], [10.434, 0.661, 12.422], [1.363, 6.176, 6.775], [0.443, 1.358, 10.985], [5.959, 2.256, 6.063], [3.351, 8.725, 12.15], [1.162, 3.162, 7.139], [6.44, 9.789, 7.021], [8.185, 4.319, 12.165], [1.379, 5.774, 10.086], [10.466, 0.213, 9.934], [8.837, 1.728, 7.283], [5.156, 6.067, 5.943], [8.263, 9.516, 8.839], [6.666, 4.734, 7.683], [5.213, 7.354, 9.141], [9.772, 4.056, 11.707], [4.788, 8.552, 5.396], [8.256, 1.452, 13.428], [4.746, 6.062, 9.9], [4.737, 2.256, 7.163], [8.081, 0.309, 11.099], [1.644, 3.34, 8.694], [6.424, 5.077, 6.089], [8.794, 0.228, 12.572], [5.845, 9.543, 12.63], [6.582, 9.131, 15.475], [10.476, 3.78, 13.142], [8.926, 6.031, 7.953], [8.643, 1.626, 8.891], [3.774, 10.405, 6.669], [5.977, 10.415, 16.287], [6.924, 5.303, 11.674], [4.245, 7.67, 7.9], [7.83, 5.786, 5.588], [5.215, 8.63, 10.151], [1.404, 4.589, 6.452], [1.263, 7.834, 13.529], [2.303, 7.516, 12.333], [8.938, 6.659, 6.443], [8.978, 0.225, 6.671], [10.002, 2.665, 10.877], [2.813, 1.052, 8.75], [10.467, 5.188, 10.72], [3.361, 1.447, 10.252], [2.001, 1.578, 11.146], [3.745, 4.853, 12.114], [5.436, 4.587, 11.991], [8.029, 9.513, 7.229], [9.755, 9.825, 17.916], [9.549, 1.558, 23.393], [4.302, 9.392, 22.292], [0.803, 7.953, 23.816], [6.05, 1.557, 23.393], [10.394, 2.011, 14.18], [9.549, 6.808, 23.392], [0.552, 7.706, 16.201], [2.551, 8.275, 21.999], [7.799, 9.395, 22.295], [2.551, 6.805, 23.389], [4.31, 4.318, 20.099], [0.797, 5.512, 23.758], [0.8, 4.141, 22.29], [5.97, 5.698, 19.656], [7.795, 5.514, 23.765], [0.429, 8.09, 18.166], [10.111, 0.105, 15.12], [7.801, 2.707, 23.819], [2.997, 1.804, 18.466], [6.051, 3.027, 22.004], [1.915, 2.034, 14.61], [7.802, 7.956, 23.82], [4.3, 7.953, 23.818], [7.799, 4.144, 22.293], [1.828, 4.711, 15.192], [4.262, 8.197, 18.319], [2.437, 0.246, 19.638], [0.869, 1.534, 19.961], [2.55, 3.025, 21.998], [4.298, 2.704, 23.818], [4.409, 3.395, 18.167], [7.796, 0.265, 23.768], [9.538, 0.306, 21.808], [7.223, 0.922, 16.488], [5.656, 2.008, 18.985], [0.803, 2.703, 23.817], [2.546, 0.301, 21.807], [2.462, 5.779, 19.655], [7.83, 9.974, 20.137], [8.391, 7.344, 15.15], [9.201, 1.091, 16.767], [0.834, 1.617, 17.058], [5.739, 4.811, 17.893], [8.779, 9.21, 13.103], [0.801, 9.391, 22.291], [9.549, 8.279, 22.004], [6.046, 0.304, 21.808], [0.797, 0.262, 23.76], [4.3, 4.142, 22.29], [2.547, 5.55, 21.806], [5.746, 9.784, 17.836], [9.111, 1.849, 18.644], [6.051, 6.805, 23.392], [6.044, 5.554, 21.806], [6.058, 0.266, 19.629], [0.824, 9.475, 20.036], [0.802, 4.304, 20.217], [4.301, 0.262, 23.763], [4.928, 7.421, 16.625], [6.051, 8.278, 22.004], [9.201, 6.972, 18.176], [9.538, 5.554, 21.807], [9.598, 5.487, 19.528], [9.669, 0.315, 19.716], [9.55, 3.029, 22.004], [2.55, 1.556, 23.39], [0.953, 2.992, 18.522], [4.3, 5.511, 23.762], [2.692, 9.756, 17.87], [7.773, 4.785, 20.112], [2.511, 4.349, 18.219], [10.112, 4.378, 17.952], [4.301, 9.775, 20.086], [3.951, 4.259, 8.689], [7.1, 8.236, 13.644], [2.757, 1.049, 16.5], [6.981, 7.618, 16.857], [4.181, 6.884, 19.879], [2.45, 7.186, 18.056], [10.138, 8.589, 14.672], [9.389, 2.777, 15.634], [6.394, 7.442, 18.786], [2.778, 6.869, 15.513], [4.271, 0.336, 11.045], [4.557, 0.432, 15.771], [5.852, 1.9, 12.356], [9.936, 5.242, 15.706], [0.682, 6.802, 19.786], [3.719, 3.035, 16.084]]}, "structure_after_r2SCAN": {"cell_angstrom": [10.5, 10.5, 29.0], "elements": "Si O O O O O O Si O Si O O Si O Si Si O O O O O O O Si O Si Si Si O Si O O Si O Si O O O Si Si O O O O O O Si Si O O O O O O Si Si O O O O O Si Si O O O O Si O Si O Si O Hf Hf O Hf Hf Hf O O Hf Hf O O Hf Hf O Hf O O O O O O O Hf O Hf Hf O O O Hf O O O O O O Hf O O Hf O O O Hf O O O Hf O O O Hf O Hf O O O O O O O Hf Hf O Hf Hf O O O O O O Sr Sc Sc Sc O O Sc O O Sr O O Sr Sr O O", "tags": "000101010101000101100110101010011100000101101001111000110010110010111110122221212221221211212122211112212211221111111222222112211121212112212111111111111111111111", "positions_angstrom": [[4.192, 7.309, 6.302], [10.113, 2.678, 6.978], [5.676, 0.878, 5.18], [3.708, 4.242, 12.903], [7.445, 2.252, 6.686], [3.655, 6.746, 12.401], [2.158, 2.069, 6.457], [4.66, 9.53, 11.387], [2.629, 6.923, 6.075], [3.138, 3.874, 14.376], [1.363, 6.406, 8.403], [2.671, 5.117, 10.634], [7.486, 5.762, 8.637], [6.693, 7.176, 8.524], [5.198, 10.013, 6.0], [8.832, 0.257, 9.703], [8.448, 8.192, 6.436], [7.566, 5.158, 10.072], [7.308, 6.935, 12.134], [10.499, 6.681, 6.035], [5.989, 3.708, 5.313], [4.189, 2.951, 10.301], [1.647, 7.474, 10.712], [3.377, 1.341, 7.253], [10.253, 1.162, 12.43], [1.363, 6.176, 6.775], [0.416, 1.533, 10.924], [5.959, 2.256, 6.063], [3.125, 9.256, 11.924], [1.162, 3.162, 7.139], [6.44, 9.789, 7.021], [8.539, 4.567, 12.238], [1.421, 6.016, 10.038], [10.44, 0.273, 10.012], [8.837, 1.728, 7.283], [5.156, 6.067, 5.943], [8.263, 9.516, 8.839], [6.666, 4.734, 7.683], [5.213, 7.354, 9.141], [10.018, 4.206, 11.583], [4.788, 8.552, 5.396], [7.691, 1.426, 13.476], [4.785, 6.067, 10.027], [4.737, 2.256, 7.163], [8.036, 0.453, 11.074], [1.644, 3.34, 8.694], [6.424, 5.077, 6.089], [8.656, 0.549, 12.586], [5.74, 9.477, 12.564], [7.014, 9.509, 15.294], [10.905, 3.873, 12.881], [8.926, 6.031, 7.953], [8.643, 1.626, 8.891], [3.774, 10.405, 6.669], [6.269, 10.818, 15.869], [7.25, 5.429, 11.647], [4.245, 7.67, 7.9], [7.83, 5.786, 5.588], [5.114, 8.639, 10.108], [1.404, 4.589, 6.452], [1.345, 7.894, 13.346], [2.39, 7.814, 12.108], [8.938, 6.659, 6.443], [8.978, 0.225, 6.671], [10.107, 2.9, 10.625], [2.813, 1.052, 8.75], [10.533, 5.439, 10.65], [3.355, 1.599, 10.217], [2.002, 1.539, 11.16], [4.106, 5.33, 11.616], [5.761, 4.826, 11.946], [8.029, 9.513, 7.229], [9.99, 10.333, 17.497], [9.796, 2.139, 22.895], [4.548, 9.972, 21.794], [1.049, 8.534, 23.318], [6.297, 2.137, 22.895], [11.124, 2.252, 14.124], [9.796, 7.388, 22.894], [0.677, 8.019, 15.913], [2.798, 8.856, 21.501], [8.046, 9.975, 21.797], [2.797, 7.385, 22.891], [4.581, 4.885, 19.596], [1.044, 6.093, 23.26], [1.047, 4.722, 21.792], [6.207, 6.296, 19.216], [8.042, 6.095, 23.267], [0.568, 8.571, 17.794], [10.415, 0.391, 14.82], [8.048, 3.288, 23.321], [3.342, 2.364, 17.955], [6.297, 3.608, 21.506], [2.681, 2.272, 14.122], [8.048, 8.537, 23.321], [4.546, 8.534, 23.32], [8.046, 4.725, 21.795], [1.978, 4.85, 14.879], [4.475, 8.724, 17.856], [2.71, 0.808, 19.136], [1.168, 2.103, 19.309], [2.797, 3.605, 21.5], [4.545, 3.284, 23.319], [4.757, 3.98, 17.687], [8.042, 0.846, 23.27], [9.785, 0.886, 21.31], [7.356, 1.427, 16.323], [5.966, 2.625, 18.578], [1.049, 3.284, 23.319], [2.792, 0.881, 21.309], [2.692, 6.313, 19.175], [8.078, 10.606, 19.618], [8.522, 7.48, 14.854], [9.3, 1.46, 16.263], [1.275, 2.24, 16.245], [6.086, 5.45, 17.401], [8.886, 9.483, 12.974], [1.048, 9.972, 21.793], [9.796, 8.86, 21.506], [6.292, 0.885, 21.309], [1.044, 0.843, 23.262], [4.547, 4.723, 21.792], [2.794, 6.131, 21.308], [5.742, 10.398, 17.382], [9.501, 2.408, 18.023], [6.297, 7.386, 22.894], [6.291, 6.134, 21.308], [6.293, 0.837, 19.124], [1.078, 10.054, 19.572], [1.081, 4.792, 19.664], [4.547, 0.843, 23.265], [5.07, 7.877, 16.192], [6.298, 8.859, 21.506], [9.295, 7.499, 17.866], [9.785, 6.135, 21.308], [9.83, 5.944, 19.031], [9.946, 0.913, 19.218], [9.797, 3.61, 21.506], [2.797, 2.136, 22.892], [1.249, 3.556, 17.855], [4.547, 6.092, 23.264], [2.937, 10.334, 17.367], [8.002, 5.302, 19.642], [2.833, 4.939, 17.666], [10.389, 4.944, 17.369], [4.537, 10.338, 19.63], [3.819, 4.346, 8.533], [7.246, 8.429, 13.398], [3.264, 1.488, 16.071], [7.211, 7.8, 16.489], [4.404, 7.413, 19.428], [2.624, 7.78, 17.681], [10.293, 8.848, 14.375], [9.615, 3.033, 15.103], [6.581, 8.063, 18.364], [2.894, 7.055, 15.302], [4.5, 0.582, 10.865], [4.981, 0.884, 15.128], [5.543, 2.084, 12.735], [10.012, 5.438, 14.966], [0.874, 7.287, 19.362], [4.226, 3.604, 15.614]]}, "run_times": ["melt and quench of 2 cells with the learned potential PET-MAD, 64 runs (162 atoms): 1,805 to 4,701 s each on 4 vCPUs (AMD EPYC, Intel Xeon).", "r²SCAN relaxation, 128 runs (162 atoms): 118 to 1,779 s each on 16 vCPUs (AMD EPYC, Intel Xeon).", "HSE06 single point, 4 runs (162 atoms): 430 to 992 s each on 16 vCPUs (AMD EPYC, Intel Xeon)."]}